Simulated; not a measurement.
{"material": "amorphous Zn₁O₀.₈₆N₀.₁ on Si", "family": "amorphous insulators on silicon, germanium and other cubic channels", "design": {"channel": "Si", "host": "Zn", "guest": null, "share": 0.5, "nitrogen": 0.1}, "what": "one periodic stack of amorphous Zn₁O₀.₈₆N₀.₁ and Si(001), with two interfaces", "formula": "Zn82N10O83Si88", "method": "A stack is periodic, with two abrupt interfaces on Si(001), and has no native oxide, interlayer, hydrogen or fixed charge. The insulator has just enough extra anions to take the electrons of the faces' cut bonds. The insulator was melted and quenched between the faces by the learned potential PET-MAD, with every mass set to 25 u, under restraints that keep the channel whole, its back bonds free of anions, the anions apart and the film unpolarised. Then r²SCAN relaxed it for up to about eight steps at one k-point, with the channel's inner planes held, and lined up the two sides by the potentials at their atoms. The insulator's edges are medians over 6 cells of the glass alone, which PET-MAD quenched and r²SCAN relaxed. They are from PBE0 with 1/ε∞ of exact exchange, in one snapshot of PET-MAD's zero-point and 300 K vibrations. The channel's edges are HSE06's at r²SCAN's lattice, with the valence edge raised as spin–orbit coupling raises r²SCAN's. The code is our DFT code, but for the channel's lattice and spin–orbit shift and the glass's ε∞, which are VASP's.", "check_against_measurements": {"summary": "This method failed its check, against internal photoemission from one group on 12 channels and photoemission from seven groups on silicon. Between channels, a change in the insulator's conduction edge over the channel's valence edge was 0.68 eV off (root mean square), where 0.5 was allowed and predicting no change gives 0.70. A change of insulator was 0.69 eV off for electrons, against 0.64, and 0.87 for holes, against 0.92. Without silica, both were about twice as far off as predicting no change. Against internal photoemission, the conduction edges of insulators other than silica lay 0.5 eV too low on silicon, on average, and 0.5 eV too high on germanium. Barriers for holes were 0.7 eV too high on average, and Al₂O₃'s and HfO₂'s on silicon 0.9 to 2.3 eV too high. Nine of the alloy channels weren't compared, SiGe among them. The channel's gap, which the barrier for electrons subtracts, is unchecked, as are the density, the permittivity and the bonds.", "properties": {}}, "caveats": ["The potential feels no long-range field, and it sets where the ions near the interface end up, and so the interface's dipole. Melting eight pairs again in r²SCAN moved their mean barriers by up to 0.7 eV, and the standard errors leave that out.", "A stack has a gap if r²SCAN gives it over 0.3 eV at its one k-point. The others are averaged in, and the mean is unsound if they are the majority.", "By our own rule, a cell is partly crystallised if its cations' strongest Bragg peak is over half a perfect crystal's. Glassy ones have 0.15 to 0.4 of it, and some lie between.", "The hybrid's gaps of these glasses can miss those of real films by about 2 eV either way. Silica's is 9.9 eV against a measured 8.9 (Afanas'ev and Stesmans, 2000)."], "this_stack": {"electron_barrier_ev": null, "hole_barrier_ev": null, "r2scan_gap_at_one_k_point_ev": 0.078}, "mean_of_all_stacks": {"electron_barrier_ev": null, "hole_barrier_ev": null, "percent_with_a_gap": 10.0}, "partly_crystallised": false, "strongest_bragg_peak_of_the_cations": 0.163, "mean_atom_of_the_channel_faces": {"bonds_to_insulator_anions": 2.062, "bonds_to_insulator_cations": 0.062, "bonds_along_the_face": 0.0, "share_with_under_four_bonds": 0.0}, "largest_force_left_ev_angstrom": 0.655, "quench_ps": 15.3, "structure_from_learned_potential": {"lattice_angstrom": [[10.88, 0.0, 0.0], [0.0, 10.88, 0.0], [0.0, 0.0, 34.838]], "sites_fractional": [["Si", 0.9782, 0.9864, 0.3939], ["Si", 0.254, 0.2693, 0.3895], ["Si", 0.9703, 0.4963, 0.3947], ["Si", 0.287, 0.7691, 0.3914], ["Si", 0.4771, 0.992, 0.3888], ["Si", 0.7652, 0.2809, 0.3932], ["Si", 0.4643, 0.477, 0.3926], ["Si", 0.7716, 0.7764, 0.3851], ["Si", 0.1144, 0.3863, 0.3536], ["Si", 0.3687, 0.1332, 0.3504], ["Si", 0.1245, 0.8742, 0.3554], ["Si", 0.373, 0.62, 0.3504], ["Si", 0.6206, 0.3801, 0.3537], ["Si", 0.8738, 0.1328, 0.3542], ["Si", 0.626, 0.8866, 0.3503], ["Si", 0.8755, 0.6272, 0.3492], ["Si", 0.0003, 0.2523, 0.3138], ["Si", 0.2465, 0.999, 0.3134], ["Si", 0.0045, 0.7524, 0.3128], ["Si", 0.2451, 0.499, 0.3124], ["Si", 0.5013, 0.253, 0.3129], ["Si", 0.7546, 0.0073, 0.3125], ["Si", 0.5024, 0.75, 0.313], ["Si", 0.7464, 0.5007, 0.3127], ["Si", 0.125, 0.125, 0.2733], ["Si", 0.375, 0.375, 0.2733], ["Si", 0.125, 0.625, 0.2733], ["Si", 0.375, 0.875, 0.2733], ["Si", 0.625, 0.125, 0.2733], ["Si", 0.875, 0.375, 0.2733], ["Si", 0.625, 0.625, 0.2733], ["Si", 0.875, 0.875, 0.2733], ["Si", 0.0, 0.0, 0.2342], ["Si", 0.25, 0.25, 0.2342], ["Si", 0.0, 0.5, 0.2342], ["Si", 0.25, 0.75, 0.2342], ["Si", 0.5, 0.0, 0.2342], ["Si", 0.75, 0.25, 0.2342], ["Si", 0.5, 0.5, 0.2342], ["Si", 0.75, 0.75, 0.2342], ["Si", 0.125, 0.375, 0.1952], ["Si", 0.375, 0.125, 0.1952], ["Si", 0.125, 0.875, 0.1952], ["Si", 0.375, 0.625, 0.1952], ["Si", 0.625, 0.375, 0.1952], ["Si", 0.875, 0.125, 0.1952], ["Si", 0.625, 0.875, 0.1952], ["Si", 0.875, 0.625, 0.1952], ["Si", 0.0, 0.25, 0.1561], ["Si", 0.25, 0.0, 0.1561], ["Si", 0.0, 0.75, 0.1561], ["Si", 0.25, 0.5, 0.1561], ["Si", 0.5, 0.25, 0.1561], ["Si", 0.75, 0.0, 0.1561], ["Si", 0.5, 0.75, 0.1561], ["Si", 0.75, 0.5, 0.1561], ["Si", 0.125, 0.125, 0.1171], ["Si", 0.375, 0.375, 0.1171], ["Si", 0.125, 0.625, 0.1171], ["Si", 0.375, 0.875, 0.1171], ["Si", 0.625, 0.125, 0.1171], ["Si", 0.875, 0.375, 0.1171], ["Si", 0.625, 0.625, 0.1171], ["Si", 0.875, 0.875, 0.1171], ["Si", 0.9975, 0.0021, 0.0769], ["Si", 0.2565, 0.2438, 0.0762], ["Si", 0.006, 0.4952, 0.0762], ["Si", 0.2495, 0.7509, 0.0771], ["Si", 0.5062, 0.9948, 0.0747], ["Si", 0.7542, 0.2423, 0.0762], ["Si", 0.4978, 0.5032, 0.0798], ["Si", 0.7527, 0.7476, 0.0778], ["Si", 0.1332, 0.3683, 0.0358], ["Si", 0.3841, 0.1196, 0.0337], ["Si", 0.1221, 0.8746, 0.0384], ["Si", 0.3782, 0.6273, 0.0388], ["Si", 0.6375, 0.389, 0.0453], ["Si", 0.872, 0.1156, 0.033], ["Si", 0.6318, 0.8644, 0.0352], ["Si", 0.8832, 0.6274, 0.0389], ["Si", 0.0206, 0.2267, 0.9964], ["Si", 0.2302, 0.0113, 0.9984], ["Si", 0.9873, 0.7669, 0.997], ["Si", 0.2968, 0.4675, 0.0017], ["Si", 0.4593, 0.2492, 0.982], ["Si", 0.7766, 0.9546, 0.9914], ["Si", 0.5195, 0.7196, 0.9956], ["Si", 0.7358, 0.5221, 0.0034], ["Zn", 0.2672, 0.3356, 0.6857], ["O", 0.696, 0.997, 0.954], ["O", 0.4583, 0.2384, 0.4964], ["Zn", 0.4499, 0.1389, 0.7329], ["Zn", 0.1115, 0.5172, 0.7714], ["O", 0.7966, 0.4714, 0.5795], ["N", 0.5963, 0.2272, 0.735], ["Zn", 0.6483, 0.4113, 0.9324], ["Zn", 0.3492, 0.5982, 0.5723], ["Zn", 0.7819, 0.1213, 0.524], ["Zn", 0.5764, 0.1439, 0.4639], ["O", 0.4493, 0.6653, 0.8501], ["Zn", 0.6016, 0.7711, 0.8438], ["O", 0.8706, 0.1449, 0.7012], ["Zn", 0.0449, 0.358, 0.6213], ["O", 0.4813, 0.5349, 0.4352], ["N", 0.0189, 0.5863, 0.4335], ["Zn", 0.1736, 0.3734, 0.5374], ["O", 0.7657, 0.2986, 0.5193], ["Zn", 0.7084, 0.8595, 0.473], ["Zn", 0.373, 0.9997, 0.7991], ["Zn", 0.2983, 0.7758, 0.6321], ["Zn", 0.852, 0.6199, 0.6064], ["Zn", 0.0597, 0.5322, 0.6813], ["O", 0.0418, 0.284, 0.5738], ["Zn", 0.6957, 0.4609, 0.5313], ["Zn", 0.9553, 0.2977, 0.7105], ["O", 0.7513, 0.5253, 0.4809], ["O", 0.2206, 0.702, 0.8965], ["Zn", 0.9947, 0.1968, 0.8017], ["O", 0.2029, 0.2005, 0.5152], ["Zn", 0.864, 0.6406, 0.4566], ["Zn", 0.0816, 0.1173, 0.5524], ["O", 0.2688, 0.4874, 0.9563], ["Zn", 0.7378, 0.9134, 0.5917], ["Zn", 0.0017, 0.9055, 0.5988], ["Zn", 0.5794, 0.7423, 0.6261], ["Zn", 0.1132, 0.3118, 0.8754], ["O", 0.0992, 0.9355, 0.7355], ["Zn", 0.5765, 0.0666, 0.8478], ["O", 0.0593, 0.4666, 0.8999], ["O", 0.5344, 0.5147, 0.5409], ["Zn", 0.3128, 0.2088, 0.84], ["O", 0.5084, 0.0209, 0.9004], ["Zn", 0.5529, 0.2785, 0.7894], ["Zn", 0.3095, 0.289, 0.4704], ["O", 0.9892, 0.3303, 0.4849], ["Zn", 0.2906, 0.7923, 0.9385], ["Zn", 0.4343, 0.5182, 0.6629], ["O", 0.9535, 0.0801, 0.5134], ["O", 0.009, 0.5354, 0.6283], ["O", 0.9578, 0.2466, 0.8542], ["Zn", 0.749, 0.5548, 0.6828], ["O", 0.209, 0.1393, 0.8871], ["O", 0.5078, 0.4681, 0.9065], ["O", 0.1391, 0.9657, 0.5722], ["O", 0.5961, 0.2575, 0.9623], ["Zn", 0.4811, 0.8833, 0.7001], ["O", 0.083, 0.3522, 0.6745], ["Zn", 0.9707, 0.7071, 0.5254], ["Zn", 0.5593, 0.9551, 0.5355], ["Zn", 0.9369, 0.9987, 0.7282], ["O", 0.7915, 0.4522, 0.9665], ["Zn", 0.5307, 0.6965, 0.5353], ["Zn", 0.2011, 0.2616, 0.76], ["O", 0.7219, 0.7192, 0.4252], ["O", 0.6543, 0.7431, 0.898], ["Zn", 0.6226, 0.5172, 0.8138], ["Zn", 0.8782, 0.0888, 0.8781], ["O", 0.9433, 0.7419, 0.5784], ["O", 0.9411, 0.5849, 0.7767], ["Zn", 0.8475, 0.4359, 0.7691], ["N", 0.8664, 0.3888, 0.4086], ["O", 0.1726, 0.1652, 0.803], ["Zn", 0.3571, 0.1247, 0.533], ["Zn", 0.3504, 0.0778, 0.9168], ["N", 0.46, 0.7594, 0.952], ["N", 0.0011, 0.981, 0.8935], ["O", 0.6283, 0.6146, 0.9864], ["Zn", 0.1405, 0.5809, 0.9348], ["Zn", 0.648, 0.318, 0.6926], ["O", 0.9858, 0.2578, 0.9513], ["O", 0.3828, 0.8788, 0.3814], ["O", 0.4858, 0.0112, 0.4348], ["O", 0.4094, 0.6183, 0.7099], ["O", 0.4299, 0.6477, 0.6227], ["O", 0.2674, 0.9623, 0.955], ["O", 0.1928, 0.5864, 0.8181], ["N", 0.8847, 0.8572, 0.9732], ["Zn", 0.0851, 0.6137, 0.5837], ["Zn", 0.2365, 0.8409, 0.5408], ["O", 0.0063, 0.3343, 0.7629], ["Zn", 0.7808, 0.8507, 0.6696], ["Zn", 0.9217, 0.3722, 0.5407], ["Zn", 0.8964, 0.6863, 0.8213], ["O", 0.1052, 0.8041, 0.5006], ["Zn", 0.8172, 0.3543, 0.4651], ["O", 0.9503, 0.8349, 0.7953], ["Zn", 0.5814, 0.8769, 0.9288], ["Zn", 0.8205, 0.1046, 0.6496], ["O", 0.4064, 0.9667, 0.7418], ["O", 0.5973, 0.877, 0.6624], ["O", 0.8723, 0.8795, 0.3996], ["Zn", 0.7454, 0.1558, 0.7486], ["Zn", 0.949, 0.8301, 0.9187], ["O", 0.2522, 0.4509, 0.4859], ["Zn", 0.144, 0.9833, 0.861], ["O", 0.3518, 0.6917, 0.5237], ["O", 0.6975, 0.2312, 0.6383], ["Zn", 0.2953, 0.7529, 0.8463], ["O", 0.0362, 0.5297, 0.5341], ["O", 0.3671, 0.3642, 0.4012], ["O", 0.72, 0.1592, 0.8747], ["O", 0.2426, 0.4212, 0.7398], ["O", 0.6059, 0.4575, 0.6599], ["Zn", 0.3519, 0.3377, 0.6185], ["O", 0.845, 0.8471, 0.7197], ["O", 0.019, 0.0267, 0.4369], ["N", 0.8603, 0.9511, 0.628], ["O", 0.0686, 0.7143, 0.9609], ["Zn", 0.0776, 0.4786, 0.4752], ["Zn", 0.2584, 0.7094, 0.7092], ["O", 0.4344, 0.2227, 0.5808], ["N", 0.2943, 0.7482, 0.4397], ["Zn", 0.3953, 0.5051, 0.7503], ["O", 0.2041, 0.22, 0.4305], ["O", 0.8689, 0.0849, 0.7785], ["O", 0.7213, 0.3647, 0.8026], ["Zn", 0.5872, 0.1683, 0.6], ["Zn", 0.4994, 0.6416, 0.909], ["Zn", 0.356, 0.3857, 0.9162], ["Zn", 0.9172, 0.4096, 0.9282], ["O", 0.6505, 0.9239, 0.8222], ["O", 0.4718, 0.4516, 0.7955], ["O", 0.7231, 0.644, 0.8275], ["O", 0.6096, 0.8079, 0.5716], ["Zn", 0.2434, 0.9984, 0.714], ["O", 0.2992, 0.428, 0.5727], ["Zn", 0.4504, 0.361, 0.5398], ["Zn", 0.9827, 0.9301, 0.4865], ["Zn", 0.9557, 0.7361, 0.7433], ["O", 0.7783, 0.4408, 0.892], ["O", 0.1005, 0.6451, 0.7193], ["Zn", 0.7882, 0.3181, 0.8526], ["Zn", 0.1261, 0.7171, 0.4529], ["O", 0.386, 0.9543, 0.5203], ["O", 0.2843, 0.3698, 0.8645], ["O", 0.8125, 0.4256, 0.7111], ["Zn", 0.1165, 0.8993, 0.7886], ["Zn", 0.4059, 0.8651, 0.4695], ["Zn", 0.0739, 0.1006, 0.9283], ["Zn", 0.0893, 0.6077, 0.8634], ["O", 0.9369, 0.6966, 0.8771], ["Zn", 0.3417, 0.6017, 0.4741], ["O", 0.8634, 0.7913, 0.488], ["Zn", 0.8077, 0.9334, 0.8027], ["Zn", 0.6139, 0.6131, 0.4593], ["O", 0.4249, 0.3839, 0.0001], ["O", 0.3025, 0.8542, 0.6792], ["O", 0.6691, 0.061, 0.5666], ["O", 0.7001, 0.2301, 0.4324], ["Zn", 0.0619, 0.1755, 0.4704], ["Zn", 0.3525, 0.5095, 0.8371], ["Zn", 0.6363, 0.1344, 0.9243], ["N", 0.2474, 0.904, 0.8239], ["O", 0.2181, 0.7245, 0.5881], ["Zn", 0.7024, 0.3973, 0.6172], ["O", 0.2828, 0.1765, 0.7139], ["O", 0.3649, 0.2302, 0.9461], ["N", 0.4581, 0.1492, 0.8143], ["O", 0.6697, 0.0185, 0.4919], ["Zn", 0.7744, 0.6184, 0.8862], ["O", 0.1245, 0.1162, 0.9846], ["O", 0.7465, 0.6793, 0.6466], ["O", 0.5591, 0.7676, 0.4836]]}, "structure_after_r2scan": {"lattice_angstrom": [[10.88, 0.0, 0.0], [0.0, 10.88, 0.0], [0.0, 0.0, 34.838]], "sites_fractional": [["Si", 0.9761, 0.9827, 0.3939], ["Si", 0.2508, 0.2637, 0.3885], ["Si", 0.9676, 0.4934, 0.3947], ["Si", 0.2819, 0.7646, 0.3911], ["Si", 0.4734, 0.9886, 0.3883], ["Si", 0.7641, 0.2776, 0.3928], ["Si", 0.4615, 0.4732, 0.3926], ["Si", 0.7685, 0.7767, 0.3848], ["Si", 0.1129, 0.3848, 0.354], ["Si", 0.3671, 0.1301, 0.3501], ["Si", 0.1219, 0.8718, 0.3557], ["Si", 0.371, 0.6173, 0.3508], ["Si", 0.6191, 0.378, 0.3542], ["Si", 0.8736, 0.1305, 0.3547], ["Si", 0.6241, 0.8865, 0.3502], ["Si", 0.8728, 0.6262, 0.3498], ["Si", 0.9993, 0.2507, 0.3137], ["Si", 0.2448, 0.9962, 0.3133], ["Si", 0.0025, 0.7506, 0.3128], ["Si", 0.2442, 0.4968, 0.3123], ["Si", 0.5, 0.2517, 0.3127], ["Si", 0.7542, 0.0063, 0.3124], ["Si", 0.501, 0.7485, 0.3131], ["Si", 0.7449, 0.4994, 0.3128], ["Si", 0.125, 0.125, 0.2733], ["Si", 0.375, 0.375, 0.2733], ["Si", 0.125, 0.625, 0.2733], ["Si", 0.375, 0.875, 0.2733], ["Si", 0.625, 0.125, 0.2733], ["Si", 0.875, 0.375, 0.2733], ["Si", 0.625, 0.625, 0.2733], ["Si", 0.875, 0.875, 0.2733], ["Si", 0.0, 0.0, 0.2342], ["Si", 0.25, 0.25, 0.2342], ["Si", 0.0, 0.5, 0.2342], ["Si", 0.25, 0.75, 0.2342], ["Si", 0.5, 0.0, 0.2342], ["Si", 0.75, 0.25, 0.2342], ["Si", 0.5, 0.5, 0.2342], ["Si", 0.75, 0.75, 0.2342], ["Si", 0.125, 0.375, 0.1952], ["Si", 0.375, 0.125, 0.1952], ["Si", 0.125, 0.875, 0.1952], ["Si", 0.375, 0.625, 0.1952], ["Si", 0.625, 0.375, 0.1952], ["Si", 0.875, 0.125, 0.1952], ["Si", 0.625, 0.875, 0.1952], ["Si", 0.875, 0.625, 0.1952], ["Si", 0.0, 0.25, 0.1561], ["Si", 0.25, 0.0, 0.1561], ["Si", 0.0, 0.75, 0.1561], ["Si", 0.25, 0.5, 0.1561], ["Si", 0.5, 0.25, 0.1561], ["Si", 0.75, 0.0, 0.1561], ["Si", 0.5, 0.75, 0.1561], ["Si", 0.75, 0.5, 0.1561], ["Si", 0.125, 0.125, 0.1171], ["Si", 0.375, 0.375, 0.1171], ["Si", 0.125, 0.625, 0.1171], ["Si", 0.375, 0.875, 0.1171], ["Si", 0.625, 0.125, 0.1171], ["Si", 0.875, 0.375, 0.1171], ["Si", 0.625, 0.625, 0.1171], ["Si", 0.875, 0.875, 0.1171], ["Si", 0.996, 0.004, 0.0777], ["Si", 0.2559, 0.2434, 0.0765], ["Si", 0.0058, 0.495, 0.0767], ["Si", 0.249, 0.7513, 0.078], ["Si", 0.5078, 0.9934, 0.075], ["Si", 0.7541, 0.2385, 0.0761], ["Si", 0.4949, 0.5038, 0.0804], ["Si", 0.7534, 0.7472, 0.0778], ["Si", 0.1314, 0.3683, 0.0363], ["Si", 0.3831, 0.1176, 0.0349], ["Si", 0.1229, 0.8782, 0.0407], ["Si", 0.3749, 0.6268, 0.0397], ["Si", 0.6425, 0.3946, 0.0479], ["Si", 0.8697, 0.1118, 0.0324], ["Si", 0.6321, 0.8628, 0.0348], ["Si", 0.887, 0.6287, 0.0391], ["Si", 0.0186, 0.2254, 0.998], ["Si", 0.2283, 0.0126, 0.9999], ["Si", 0.9991, 0.7666, 0.9989], ["Si", 0.2967, 0.4652, 0.003], ["Si", 0.4561, 0.2456, 0.9839], ["Si", 0.7813, 0.9461, 0.9909], ["Si", 0.5157, 0.7175, 0.9974], ["Si", 0.7367, 0.5255, 0.0043], ["Zn", 0.2605, 0.336, 0.6864], ["O", 0.6998, 0.9866, 0.9534], ["O", 0.4502, 0.2351, 0.4949], ["Zn", 0.4538, 0.1183, 0.7305], ["Zn", 0.0937, 0.5029, 0.7709], ["O", 0.7749, 0.4532, 0.5816], ["N", 0.5981, 0.2095, 0.7355], ["Zn", 0.6436, 0.4043, 0.9343], ["Zn", 0.3355, 0.5832, 0.5722], ["Zn", 0.7765, 0.1111, 0.5225], ["Zn", 0.5772, 0.1399, 0.4617], ["O", 0.4382, 0.6628, 0.8531], ["Zn", 0.5933, 0.7669, 0.8468], ["O", 0.8797, 0.1232, 0.7021], ["Zn", 0.0373, 0.3486, 0.6199], ["O", 0.4753, 0.5235, 0.4368], ["N", 0.0137, 0.5808, 0.4347], ["Zn", 0.1726, 0.3537, 0.5367], ["O", 0.7576, 0.2891, 0.5188], ["Zn", 0.7009, 0.8549, 0.4701], ["Zn", 0.3605, 0.0001, 0.7987], ["Zn", 0.2808, 0.7693, 0.6309], ["Zn", 0.8352, 0.6028, 0.6038], ["Zn", 0.0457, 0.5226, 0.6795], ["O", 0.0378, 0.2731, 0.5729], ["Zn", 0.6896, 0.4538, 0.5304], ["Zn", 0.9522, 0.2838, 0.7089], ["O", 0.7451, 0.5211, 0.4813], ["O", 0.2085, 0.7, 0.8983], ["Zn", 0.9921, 0.1904, 0.8008], ["O", 0.1891, 0.1846, 0.5138], ["Zn", 0.857, 0.6365, 0.4553], ["Zn", 0.0762, 0.1018, 0.552], ["O", 0.2674, 0.4835, 0.9576], ["Zn", 0.7462, 0.8846, 0.5894], ["Zn", 0.9964, 0.8928, 0.5996], ["Zn", 0.5687, 0.7324, 0.6255], ["Zn", 0.106, 0.3141, 0.8734], ["O", 0.1077, 0.9025, 0.7352], ["Zn", 0.5714, 0.0634, 0.8491], ["O", 0.052, 0.4643, 0.9011], ["O", 0.5282, 0.5047, 0.5441], ["Zn", 0.3108, 0.2106, 0.8413], ["O", 0.5031, 0.0186, 0.9025], ["Zn", 0.5463, 0.2691, 0.7877], ["Zn", 0.3242, 0.3138, 0.4627], ["O", 0.9854, 0.3217, 0.4858], ["Zn", 0.2715, 0.7814, 0.946], ["Zn", 0.4196, 0.5335, 0.6687], ["O", 0.9455, 0.0665, 0.515], ["O", 0.9959, 0.5245, 0.6274], ["O", 0.9509, 0.2471, 0.853], ["Zn", 0.7351, 0.5309, 0.6792], ["O", 0.2035, 0.1393, 0.8884], ["O", 0.5034, 0.4641, 0.9097], ["O", 0.1353, 0.9523, 0.5741], ["O", 0.5954, 0.2505, 0.9657], ["Zn", 0.4558, 0.8375, 0.7034], ["O", 0.0776, 0.3423, 0.6734], ["Zn", 0.9555, 0.7014, 0.5247], ["Zn", 0.5557, 0.9407, 0.5345], ["Zn", 0.9435, 0.9732, 0.7279], ["O", 0.7878, 0.4506, 0.9676], ["Zn", 0.5251, 0.6823, 0.5343], ["Zn", 0.206, 0.2561, 0.76], ["O", 0.715, 0.7182, 0.4249], ["O", 0.6453, 0.7369, 0.9011], ["Zn", 0.6086, 0.5121, 0.8131], ["Zn", 0.8702, 0.0911, 0.8776], ["O", 0.9188, 0.7361, 0.5777], ["O", 0.9197, 0.5674, 0.7787], ["Zn", 0.8326, 0.4173, 0.7669], ["N", 0.8647, 0.3852, 0.4091], ["O", 0.1714, 0.1684, 0.8042], ["Zn", 0.3378, 0.101, 0.511], ["Zn", 0.3437, 0.0747, 0.9182], ["N", 0.4485, 0.7561, 0.9547], ["N", 0.9925, 0.984, 0.8938], ["O", 0.6261, 0.6149, 0.9882], ["Zn", 0.1342, 0.5737, 0.9358], ["Zn", 0.6437, 0.2968, 0.6906], ["O", 0.9807, 0.2552, 0.953], ["O", 0.3819, 0.8724, 0.3839], ["O", 0.4812, 0.0092, 0.4347], ["O", 0.3812, 0.6489, 0.7138], ["O", 0.4142, 0.6417, 0.624], ["O", 0.2625, 0.9603, 0.9569], ["O", 0.174, 0.5756, 0.8174], ["N", 0.8943, 0.8504, 0.9733], ["Zn", 0.0675, 0.6023, 0.582], ["Zn", 0.227, 0.8268, 0.5403], ["O", 0.9983, 0.3259, 0.7619], ["Zn", 0.7663, 0.833, 0.6703], ["Zn", 0.9134, 0.3576, 0.5404], ["Zn", 0.8815, 0.673, 0.8228], ["O", 0.0954, 0.7951, 0.5012], ["Zn", 0.8139, 0.3495, 0.4649], ["O", 0.9424, 0.8173, 0.7959], ["Zn", 0.5693, 0.8728, 0.9307], ["Zn", 0.8203, 0.0901, 0.6501], ["O", 0.3956, 0.9542, 0.7422], ["O", 0.5819, 0.8482, 0.6678], ["O", 0.8691, 0.8772, 0.4017], ["Zn", 0.7499, 0.1357, 0.7463], ["Zn", 0.9301, 0.8342, 0.9165], ["O", 0.2448, 0.4477, 0.4887], ["Zn", 0.1341, 0.9884, 0.8604], ["O", 0.3445, 0.6819, 0.5257], ["O", 0.7044, 0.2224, 0.6413], ["Zn", 0.2914, 0.7603, 0.8518], ["O", 0.0153, 0.5234, 0.5342], ["O", 0.3643, 0.3589, 0.403], ["O", 0.7116, 0.1603, 0.8764], ["O", 0.2382, 0.4173, 0.7395], ["O", 0.5791, 0.4434, 0.6624], ["Zn", 0.3667, 0.3546, 0.6228], ["O", 0.8339, 0.8339, 0.7207], ["O", 0.0188, 0.0227, 0.4372], ["N", 0.8548, 0.9326, 0.6303], ["O", 0.1032, 0.7071, 0.9701], ["Zn", 0.0683, 0.4734, 0.4765], ["Zn", 0.2111, 0.7337, 0.7109], ["O", 0.4908, 0.2734, 0.5923], ["N", 0.288, 0.7411, 0.4398], ["Zn", 0.3771, 0.5223, 0.7511], ["O", 0.2064, 0.2171, 0.4308], ["O", 0.8733, 0.0694, 0.7787], ["O", 0.7068, 0.3595, 0.803], ["Zn", 0.6083, 0.1489, 0.5998], ["Zn", 0.4877, 0.6373, 0.912], ["Zn", 0.3506, 0.3815, 0.9168], ["Zn", 0.9106, 0.4031, 0.9287], ["O", 0.6522, 0.9189, 0.8269], ["O", 0.458, 0.4526, 0.7939], ["O", 0.7082, 0.6355, 0.83], ["O", 0.6031, 0.7926, 0.5719], ["Zn", 0.2373, 0.9976, 0.7126], ["O", 0.2918, 0.4106, 0.5745], ["Zn", 0.4471, 0.3466, 0.5413], ["Zn", 0.976, 0.9234, 0.4849], ["Zn", 0.9265, 0.711, 0.7446], ["O", 0.7715, 0.4338, 0.8934], ["O", 0.0765, 0.6281, 0.7201], ["Zn", 0.7791, 0.3167, 0.8523], ["Zn", 0.1184, 0.7141, 0.4519], ["O", 0.3832, 0.939, 0.518], ["O", 0.2781, 0.3707, 0.8654], ["O", 0.804, 0.4086, 0.7095], ["Zn", 0.1107, 0.8708, 0.7901], ["Zn", 0.4048, 0.8555, 0.4661], ["Zn", 0.0687, 0.1017, 0.9288], ["Zn", 0.081, 0.6088, 0.8642], ["O", 0.9246, 0.6923, 0.8789], ["Zn", 0.3312, 0.6004, 0.4748], ["O", 0.8542, 0.7872, 0.4874], ["Zn", 0.8049, 0.9247, 0.8038], ["Zn", 0.6095, 0.6076, 0.4574], ["O", 0.4254, 0.3812, 0.0026], ["O", 0.2817, 0.8554, 0.6764], ["O", 0.6726, 0.0365, 0.5665], ["O", 0.7001, 0.2271, 0.4327], ["Zn", 0.0627, 0.1726, 0.4682], ["Zn", 0.3372, 0.5121, 0.8356], ["Zn", 0.6328, 0.1278, 0.9265], ["N", 0.2389, 0.9022, 0.8253], ["O", 0.2012, 0.7087, 0.5883], ["Zn", 0.6491, 0.3865, 0.6127], ["O", 0.2824, 0.1711, 0.7138], ["O", 0.3624, 0.228, 0.9479], ["N", 0.4525, 0.1447, 0.8157], ["O", 0.661, 0.0115, 0.4913], ["Zn", 0.7619, 0.6108, 0.8881], ["O", 0.122, 0.1159, 0.9861], ["O", 0.7348, 0.6622, 0.646], ["O", 0.554, 0.7595, 0.4839]]}, "definitions": "The barrier for holes is the channel's valence edge less the insulator's, and that for electrons is the insulator's conduction edge less the channel's. By our own rule, the glass's valence edge passes over one filled level for every 20 anions, which in oxides usually puts it 0.2 to 0.7 eV under the highest, and with nitrogen can put it further. Its conduction edge passes over up to as many empty levels that are spread over fewer than ten atoms.", "notes_on_the_results": {"why_null": "Most of this design's stacks have no gap, so charge can cross their interfaces and pin the line-up. The mean barriers are left null, as are those of each stack with no gap."}, "run_times": ["r²SCAN and HSE06 on the channel's crystal in our DFT code (8 atoms): 26 s on 16 vCPUs (Intel Xeon).", "melt, quench and vibrations of the glass with PET-MAD, 6 runs (144 atoms): 1,784 to 2,940 s each on 4 vCPUs (AMD EPYC, Intel Xeon).", "r²SCAN relaxation of the glass in our DFT code, 6 runs (144 atoms): 286 to 1,308 s each on 16 vCPUs (AMD EPYC, Intel Xeon).", "levels of the glass in our DFT code, once with HSE06 and twice with dielectric-dependent PBE0, 6 runs (144 atoms): 701 to 1,025 s each on 16 vCPUs (AMD EPYC, Intel Xeon).", "melt and quench of the insulator on the channel with PET-MAD, 10 runs (263 atoms): 603 to 1,566 s each on 16 vCPUs (AMD EPYC, Intel Xeon).", "r²SCAN relaxation of the stack in our DFT code, 10 runs (263 atoms): 178 to 522 s each on 16 vCPUs (AMD EPYC, Intel Xeon)."]}